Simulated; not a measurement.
{"formula": "V2Co3Pt3", "space_group": "Pmmm", "property": "relaxed structure and formation energy", "method": {"name": "r²SCAN", "program": "dft", "known_error": "On magnetic metals in our tests, it missed measured formation enthalpies by 0.08 eV per atom and volumes by 2% on average. Its competing phases and elements may have used any of our builds. Put on one zero, their energies agreed within 0.13 meV per atom in nine of ten, but about one magnetic run in fifty ended in another state."}, "notes": ["A learned potential took the relaxation's first steps, and DFT finished it. No distortion of lower symmetry was looked for, except any that an order of spins or orbitals brings, so the crystal may be unstable against one.", "The values with spin–orbit coupling rest on a further run, with no atom moved and the spins started along c. All the others leave it out.", "The hull is built from a list of measured and predicted phases of these elements, in the same method. Most of those were relaxed by a learned potential and then loosely by DFT, which in a few left the potential's cell as it was.", "In our tests the cohesive energies of 22 transition metals missed by 0.4 eV per atom on average, and a compound carries its elements' errors in proportion.", "The states at the Fermi level are averaged over about 0.1 eV.", "A label such as Co1 counts that element's sites, in the structure's order.", "The formation energy is relative to bcc V, ferromagnetic fcc Co (lower in r²SCAN than its usual form) and fcc Pt.", "Our list of phases has no other structure of this formula, so none was compared.", "r²SCAN puts the magnetic metals Cr, Fe and Co too low in energy beside many of their compounds, so one that has been made can seem unstable, most of all where that element is among its competing phases. In our tests, the formation energies of CoSb, Co₂P, Zr₂Co, HfCo₂, FeGe, FeSi and Cr₃Si lay about 0.1 to 0.2 eV per atom above measured ones, but those of Pt's alloys with Cr or Fe (CrPt₃, FePt, FePt₃ and Fe₃Pt) lay about as far below.", "r²SCAN can give a metal moments that are too large, or that the real one lacks, and can choose the wrong order."], "values": {"formation_energy_eV_per_atom": -0.341, "energy_above_hull_meV_per_atom": 59, "cohesive_energy_eV_per_atom": 5.41, "band_gap_eV": 0.0, "states_at_fermi_level_per_eV_per_atom": 0.7, "unenhanced_sommerfeld_coefficient_mJ_per_K2_per_mol_of_atoms": 1.64, "density_g_per_cm3": 13.68, "volume_Å3_per_atom": 13.11, "magnetic_order": "ferrimagnetic", "kind_of_order_is_decided_in_this_method": true, "net_moment_μB_per_formula_unit": 0.79, "formation_energy_with_spin_orbit_eV_per_atom": -0.336, "band_gap_with_spin_orbit_eV": 0.0, "states_at_fermi_level_with_spin_orbit_per_eV_per_atom": 0.7, "dimensions_of_bonding": 3, "is_polar": false, "nearest_neighbours_Å": {"V–Co": 2.58, "Co–Pt": 2.59}, "neighbours": {"V": "6 Co (2 at 2.58, 2 at 2.59 and 2 at 2.71 Å) and 6 Pt (4 at 2.65 and 2 at 2.70 Å) [cuboctahedron]", "Co1": "4 V at 2.58 Å, 4 Pt at 2.61 Å and 4 Co at 2.65 Å [cuboctahedron]", "Co2": "4 V at 2.59 Å, 4 Pt at 2.59 Å and 4 Co at 2.65 Å [cuboctahedron]", "Co3": "8 Pt (4 at 2.65 and 4 at 2.69 Å) and 4 V at 2.71 Å [cuboctahedron]", "Pt1": "4 Co at 2.65 Å, 4 Pt at 2.70 Å and 4 V at 2.70 Å [cuboctahedron]", "Pt2": "6 Co (2 at 2.59, 2 at 2.61 and 2 at 2.69 Å), 4 V at 2.65 Å and 2 Pt at 2.70 Å [cuboctahedron]"}, "shortest_distances_of_other_pairs_Å": {"V–V": 3.56}, "lowest_mixture_of_other_formulas": [{"formula": "VPt2", "space_group": "Immm", "share_of_atoms": 0.375, "formation_energy_eV_per_atom": -0.615, "structure_is_from": "the Materials Project"}, {"formula": "Co", "share_of_atoms": 0.375}, {"formula": "VPt", "space_group": "Pmma", "share_of_atoms": 0.25, "formation_energy_eV_per_atom": -0.678, "structure_is_from": "the Materials Project"}], "energy_above_that_mixture_meV_per_atom": 59}, "structure": {"cell": {"a": 3.73, "b": 3.764, "c": 7.468}, "sites": [["V", "2q", 0, 0, 0.2385], ["Co", "1b", 0.5, 0, 0], ["Co", "1e", 0, 0.5, 0], ["Co", "1g", 0, 0.5, 0.5], ["Pt", "1d", 0.5, 0, 0.5], ["Pt", "2t", 0.5, 0.5, 0.2413]], "relaxed_in": "r²SCAN", "before_relaxation": {"source": "a calculated one from the Alexandria database", "space_group": "Pmmm", "cell": {"a": 3.744, "b": 3.768, "c": 7.43}, "sites": [["V", "2q", 0, 0, 0.2359], ["Co", "1b", 0.5, 0, 0], ["Co", "1e", 0, 0.5, 0], ["Co", "1g", 0, 0.5, 0.5], ["Pt", "1d", 0.5, 0, 0.5], ["Pt", "2t", 0.5, 0.5, 0.2405]]}}, "run_times": {"relaxation_and_ground_state": ["The learned potential PET-OMat, first guess at the structure, which DFT may not use (8 atoms): 8 s on 4 vCPUs (Intel Xeon).", "r²SCAN single point (8 atoms, 100 k-points, spin-polarised): 5.8 min on 4 vCPUs (Intel Xeon).", "r²SCAN single point (16 atoms, 160 k-points, spin-polarised, light settings): 12 min on 16 vCPUs (Intel Xeon).", "r²SCAN relaxation, 3 runs (spin-polarised): from 20 s (8 atoms, 392 k-points, 6 steps) to 84 s (16 atoms, 192 k-points, 6 steps) on 16 vCPUs (Intel Xeon), summing to 2.3 min.", "r²SCAN single point, 16 runs (8 atoms, light settings): from 15 s (294 k-points) to 2.4 min (294 k-points, spin-polarised) on 4 vCPUs, summing to 13 min.", "r²SCAN single point, 16 runs (spin-polarised): from 13 s (16 atoms, 160 k-points, light settings) to 2.9 min (16 atoms, 420 k-points) on 16 vCPUs, summing to 16 min.", "r²SCAN single point with band energies (8 atoms, 900 k-points, bands at 352 k-points, spin-polarised): 23 s on 16 vCPUs (AMD EPYC).", "r²SCAN single point with density of states (8 atoms, 160 k-points, 1,280-point k-mesh for the density of states, spin-polarised): 29 s on 16 vCPUs (Intel Xeon).", "r²SCAN+SOC single point with density of states (8 atoms, 160 k-points, 1,280-point k-mesh for the density of states): 21 s on 16 vCPUs (AMD EPYC).", "Together these used 9.7 vCPU-hours."]}}